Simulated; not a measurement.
{"formula": "MgRh6In5", "space_group": "Cmmm", "property": "plasma frequency and Fermi velocity", "method": {"name": "r²SCAN", "program": "The DFT code and BoltzTraP2 26.3.1", "known_error": "In our tests on 28 metals, its plasma frequencies missed the measured ones by 13% in the median and were mostly too high, most of all in the magnets Fe and FeSn, at 1.7 and 2.6 times the measured."}, "notes": ["BoltzTraP2 interpolated the bands from 478 irreducible k-points. The sums over the Fermi surface are at 300 K, without spin–orbit coupling. The plasma frequency is Drude's, unscreened. All electrons are taken to have one mean free path λ, which isn't calculated. Correlations that make electrons heavier are left out."], "values": {"plasma_frequency_eV": 4.48, "rms_fermi_velocity_1e5_m_per_s": 7.97, "resistivity_times_mean_free_path_1e-16_ohm_m2": 21.8, "lowest_plasma_frequency_eV": 4.3, "highest_plasma_frequency_eV": 4.73, "resistivity_times_mean_free_path_along_best_axis_1e-16_ohm_m2": 19.2, "resistivity_times_mean_free_path_along_worst_axis_1e-16_ohm_m2": 23.9}, "structure": {"cell": {"a": 4.501, "b": 13.506, "c": 6.38}, "sites": [["Mg", "2a", 0, 0, 0], ["Rh", "4l", 0, 0.5, 0.2522], ["Rh", "8n", 0, 0.1674, 0.249], ["In", "2d", 0, 0, 0.5], ["In", "4i", 0, 0.3369, 0], ["In", "4j", 0, 0.3333, 0.5]], "relaxed_in": "r²SCAN", "starting_structure": "a calculated one from the Alexandria database"}, "ground_state": {"method": "r²SCAN", "program": "dft", "energy_above_hull_meV_per_atom": 0, "magnetic_order": "none"}, "notes_on_the_results": {"notes": ["The plasma frequency is 4.73 eV along a, 4.40 along b and 4.30 along c, with a root mean square of 4.48. On their own k-mesh, these sums have 0.20 states per eV and atom at the Fermi level.", "The resistivity times λ is 19.2 × 10⁻¹⁶ Ω m² along a, 22.9 along c and 23.9 along b, with a harmonic mean of 21.8."]}, "run_times": {"this_property": ["r²SCAN single point with band energies, 5 runs (12 atoms, 216 k-points): from 11 s (bands at 80 k-points) to 25 s (bands at 478 k-points) on 16 vCPUs (AMD EPYC), summing to 93 s.", "BoltzTraP2, band interpolation and Boltzmann transport, 3 runs (12 atoms, 9 bands): from 15 s (80 irreducible k-points) to 17 s (192 irreducible k-points) on 4 vCPUs (Intel Xeon), summing to 48 s.", "Together these used 28 vCPU-minutes."]}}